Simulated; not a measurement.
{"formula": "BaAg2GeSe2S2", "space_group": "C2", "property": "band gap", "method": {"name": "HSE06, without phonons or spin–orbit coupling, but for the values that name the coupling", "program": "dft", "known_error": "In our tests on 80 compounds of Cu or Ag, HSE06 missed the measured gap by 0.35 eV on average, and was usually too narrow."}, "notes": ["Coordinates of k are in the reciprocal axes of the conventional cell."], "structure": {"cell": {"a": 10.651, "b": 7.109, "c": 6.9, "beta": 130.51}, "sites": [["Ag", "4c", 0.1905, 0, 0.1749], ["Ba", "2a", 0, 0.4958, 0], ["Ge", "2b", 0, 0.0167, 0.5], ["Se", "4c", 0.1592, 0.8143, 0.4641], ["S", "4c", 0.16, 0.1948, 0.8474]], "relaxed_in": "r²SCAN+rVV10", "starting_structure": "a calculated one from the Open Quantum Materials Database"}, "values": {"band_gap_eV": 1.28, "gap_type": "indirect", "valence_top_at": "zone-boundary point k = (1, 0, 0)", "conduction_bottom_at": "Γ", "least_direct_gap_eV": 1.32, "least_direct_gap_at": "zone-boundary point k = (1, 0, 0)", "band_gap_with_spin_orbit_eV": 1.27}, "ground_state": {"method": "r²SCAN+rVV10", "program": "dft", "energy_above_hull_meV_per_atom": 4, "band_gap_eV": 0.72, "magnetic_order": "none"}, "notes_on_the_results": {"notes": ["The gap with spin–orbit coupling is HSE06's, less the 0.01 eV that the coupling takes from the gap in r²SCAN on this structure."]}, "run_times": {"this_property": ["HSE06 single point with band energies (8 atoms, 100 k-points, bands at 3 k-points): 56 s on 16 vCPUs (AMD EPYC).", "r²SCAN single point, 2 runs (8 atoms): 12 s (60 k-points) and 29 s (192 k-points) on 4 vCPUs (AMD EPYC).", "r²SCAN single point with band energies (8 atoms, 5×5×5 k-mesh, bands at 164 k-points): 21 s on 16 vCPUs (AMD EPYC).", "r²SCAN single point with band energies (8 atoms, 5×5×5 k-mesh, bands at 10 k-points): 11 s on 4 vCPUs (AMD EPYC).", "r²SCAN+SOC single point with band energies (8 atoms, 72 k-points, with a search for the band edges over many further k-points): 51 s on 16 vCPUs (AMD EPYC).", "Together these used 38 vCPU-minutes.", "Of these, the runs added for a study of the band edges with spin–orbit coupling (methods run: r²SCAN, r²SCAN+SOC) used 23 vCPU-minutes.", "A calculation may also rest on runs that weren't added for it."]}}